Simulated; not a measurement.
{"formula": "Ba5Ga4Te4S7", "space_group": "Imm2", "property": "spontaneous polarisation and its reversal", "method": {"name": "r²SCAN+rVV10, by the Berry phase along a path from a relaxed non-polar structure, at 0 K", "program": "The DFT code, with our own scripts for that structure, the path, the branch and the barrier", "known_error": "In our tests on 22 ferroelectric phases, the polarisation at 0 K was typically 28% from the one measured at finite temperature and usually too high, by half or more in all five with barriers under 5 meV per atom. At worst it was 6.6 times the measured one in SrBi₂Ta₂O₉ and 3.5 times in Sn₂P₂S₆, or 1.9 and 2.3 times other published values, which we took up only after seeing those misses. No measurement tests the barrier or the field."}, "notes": ["The polarisation is the change from the reference, a non-polar structure halfway to the reversed crystal, on the one branch that the Berry phase follows over 7 points of a path from there to the crystal, which are interpolated and not relaxed. It is the charge that this route carries, and one that moves other atoms, or turns whole molecules, can give another size or the opposite sign.", "The reference was relaxed with its symmetry held, and is given with its own axes, origin and order of sites.", "The shifts of the crystal's sites run from the reference to the crystal, and are measured from the mean of the S atoms.", "The reference is the top of the path. Another route could be easier.", "The ideal field comes from the path's steepest slope of the energy against the polarisation, with the whole crystal turning over at once. Real crystals switch at far lower fields, by moving the walls between domains, if they don't break down first.", "The search went on to far references, which take a large shear, or a shift of over 1.2 Å for some atom or 0.56 Å as a root mean square.", "References were sought only in the crystal's primitive cell. An antipolar order that needs a larger cell wasn't tried, and could lie far lower, even below the crystal.", "The values leave out spin–orbit coupling.", "The remaining notes are on the crystal's structure and ground state.", "The gap in r²SCAN+rVV10 is typically 20 to 30% too narrow, by our tests."], "values": {"spontaneous_polarisation_μC_per_cm2": 22.9, "switching_barrier_upper_bound_meV_per_atom": 155, "polar_well_depth_upper_bound_meV_per_atom": 155, "ideal_switching_field_upper_bound_MV_per_cm": 59.6, "its_components_along_the_axes_μC_per_cm2": {"c": -22.9}, "quanta_between_branches_μC_per_cm2": {"c": 19.2}, "shifts_along_the_polarisation_Å": {"Ba1": 1.15, "Ba2": 0.05, "Ba3": 0.09, "Ga1": 0.12, "Ga2": 1.06, "Te1": 0.07, "Te2": 0.16, "S1": -0.01, "S2": 0.15, "S3": 0.06, "S4": -0.2}, "reference_band_gap_eV": 0.73, "reference_energy_above_the_crystal_meV_per_atom": 155, "reference_structure": {"space_group": "Immm", "cell": {"a": 4.259, "b": 6.97, "c": 40.178}, "sites": [["Ba", "2a", 0, 0, 0], ["Ba", "4i", 0, 0, 0.1121], ["Ba", "4j", 0.5, 0, 0.3057], ["Ga", "4i", 0, 0, 0.4452], ["Ga", "4j", 0.5, 0, 0.191], ["Te", "4i", 0, 0, 0.2316], ["Te", "4j", 0.5, 0, 0.4093], ["S", "2c", 0.5, 0.5, 0], ["S", "4j", 0.5, 0, 0.0564], ["S", "8l", 0, 0.2462, 0.3426]]}}, "structure": {"cell": {"a": 4.27, "b": 39.078, "c": 7.059}, "sites": [["Ba", "2a", 0, 0, 0], ["Ba", "4d", 0, 0.1123, 0.1561], ["Ba", "4d", 0, 0.1909, 0.6499], ["Ga", "4d", 0, 0.3083, 0.6451], ["Ga", "4d", 0, 0.4483, 0.012], ["Te", "4d", 0, 0.0841, 0.6527], ["Te", "4d", 0, 0.2329, 0.1396], ["S", "2b", 0, 0.5, 0.1639], ["S", "4d", 0, 0.3432, 0.8953], ["S", "4d", 0, 0.3448, 0.4012], ["S", "4d", 0, 0.4485, 0.6913]], "relaxed_in": "r²SCAN+rVV10", "starting_structure": "a guess, made by putting other elements into another crystal's structure, and relaxing or resizing it with learned potentials"}, "ground_state": {"method": "r²SCAN+rVV10", "program": "dft", "energy_above_hull_meV_per_atom": 0, "magnetic_order": "none"}, "notes_on_the_results": {"notes": ["The path has a gap at every point that was calculated.", "A far one, in space group P-1, lies 356 meV per atom above the crystal. It gives no polarisation, since it has no gap, or one under 0.15 eV, in r²SCAN+rVV10 (whose gaps are usually too narrow)."]}, "run_times": {"this_property": ["r²SCAN+rVV10 relaxation, 6 runs (20 atoms): from 23 s (36 k-points, 7 steps) to 2.1 min (160 k-points, 5 steps) on 16 vCPUs (Intel Xeon), summing to 6.7 min.", "r²SCAN+rVV10 single point (20 atoms, 96 k-points): 19 s on 16 vCPUs (Intel Xeon).", "r²SCAN+rVV10 single point with band energies, 2 runs (20 atoms, 64 k-points): 15 s (bands at 4 k-points) and 26 s (bands at 69 k-points) on 16 vCPUs (Intel Xeon).", "r²SCAN+rVV10 single point with Berry-phase polarisation, 7 runs (20 atoms, 6×6×6 k-mesh): 33 to 92 s each on 16 vCPUs (Intel Xeon), summing to 5.9 min.", "Together these used 3.6 vCPU-hours."]}}